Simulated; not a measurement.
{"formula": "Au2InAlTe4", "space_group": "I-4", "property": "surface energy and band edges", "of": {"face": "(1 0 1)", "terminations": ["Au, with Te at 0.60 Å beneath it as cut", "Te, with Al at 0.73 Å beneath it as cut"]}, "method": {"name": "r²SCAN+rVV10 on a slab", "program": "dft"}, "notes": ["The cut breaks 6.8 Au–Te (2.72 to 2.73 Å) and 2.3 Al–Te (2.64 Å) bonds per nm², for the two new faces together.", "The slab's two sides differ, so its energy and stress are their means, and any pair of numbers is in the order of the terminations.", "The slab is bare and stoichiometric. A learned potential (PET-OMat) chose its cut and starting positions, from which r²SCAN+rVV10 relaxed it, with its middle held.", "The values leave out spin–orbit coupling.", "The remaining notes are on the crystal's structure and ground state.", "The ground state's two gaps alone don't show whether spin–orbit coupling has inverted the bands.", "Without spin–orbit coupling, a narrow gap in r²SCAN+rVV10 of a compound of Sb, Te, Hg or Tl can be too wide as well as too narrow.", "With spin–orbit coupling a gap in r²SCAN+rVV10 is usually too narrow, unless the bands are inverted, so it needn't be nearer the real one than the gap without."], "caution": "Some of these results are doubtful; see the notes after them.", "structure": {"cell": {"a": 6.312, "c": 12.503}, "sites": [["Au", "2a", 0, 0, 0], ["Au", "2c", 0, 0.5, 0.25], ["In", "2b", 0, 0, 0.5], ["Al", "2d", 0, 0.5, 0.75], ["Te", "8g", 0.2375, 0.2502, 0.8694]], "relaxed_in": "r²SCAN+rVV10", "starting_structure": "a calculated one from the Open Quantum Materials Database", "slab": {"atoms": 24, "thickness_A": 16.9, "surface_cell": {"a": 6.31, "b": 7.68, "gamma": 114.3}}}, "values": {"mean_surface_energy_J_per_m2": null, "ionisation_energy_eV": null, "electron_affinity_eV": null}, "ground_state": {"method": "r²SCAN+rVV10", "program": "dft", "energy_above_hull_meV_per_atom": 46, "magnetic_order": "none"}, "notes_on_the_results": {"notes": ["More than 3.5 Å below the face, neighbouring atoms move 0.6 Å against each other as the slab relaxes, so it may no longer be a piece of this crystal. So its figures are unreliable, and none is given as a value."], "on_the_method": {"known_error": "None applies, since it gives no value."}}, "run_times": {"this_property": ["The learned potential PET-OMat, first guess at the structure, which DFT may not use (8 atoms): 7 s on 4 vCPUs (Intel Xeon).", "The learned potential PET-OMat, screening and relaxations of candidate slabs, 4 runs (at most 128 atoms): from 27 s (1 face) to 5.1 min (14 faces) on 16 vCPUs, summing to 8.2 min.", "r²SCAN+rVV10 single point, 22 runs: from 11 s (8 atoms, 160 k-points) to 7.0 min (64 atoms, 10 k-points, cell with vacuum) on 16 vCPUs, summing to 39 min.", "r²SCAN+rVV10 single point, 3 runs (8 atoms): from 25 s (128 k-points) to 40 s (160 k-points) on 4 vCPUs (Intel Xeon), summing to 98 s.", "r²SCAN+rVV10 relaxation in a fixed cell, 7 runs (cell with vacuum): from 38 s (24 atoms, 12 k-points, 6 steps) to 6.3 min (64 atoms, 8 k-points, 9 steps) on 16 vCPUs, summing to 14 min.", "r²SCAN+rVV10 single point with band energies, 3 runs (cell with vacuum): from 71 s (32 atoms, 20 k-points, bands at 20 k-points) to 4.3 min (40 atoms, 16 k-points, bands at 20 k-points) on 16 vCPUs, summing to 9.4 min.", "r²SCAN+rVV10 single point with band energies (8 atoms, 75 k-points, bands at 1 k-point): 15 s on 4 vCPUs (Intel Xeon).", "HSE06 single point, 2 runs: 18 s (8 atoms, 75 k-points) and 1.9 min (40 atoms, 3 k-points, cell with vacuum) on 16 vCPUs.", "HSE06 single point with band energies (8 atoms, 75 k-points, bands at 3 k-points): 53 s on 16 vCPUs (AMD EPYC).", "Together these used 20 vCPU-hours.", "These runs were for 7 cuts of its faces together."]}}